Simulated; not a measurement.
{"formula": "LaCu2Ga3", "space_group": "P6/mmm", "property": "Bader charges", "method": {"name": "r²SCAN, with Bader's analysis of the density", "program": "our DFT code", "known_error": "In our tests on over 100 crystals, our DFT code's and VASP's mean charges of an element differed by 0.01 e in the median, and by about 0.3 e at most, in perchlorates, where our DFT code's match a calculation with all the electrons."}, "notes": ["A Bader charge is not an oxidation state: in a salt it's usually smaller, and in an alloy it also counts how the atoms share the space.", "Our own script averages the atoms' charges, and gives any maximum of the density on a bond between two like atoms of a non-metal or metalloid to those atoms.", "Electrons between the atoms, as in an electride, count as an atom's unless the density has a maximum there."], "values": {"mean_charges_e": {"La": 1.43, "Cu": -0.34, "Ga": -0.25}, "mean_basin_volumes_Å3": {"La": 21.9, "Cu": 14.7, "Ga": 17.5}}, "structure": {"cell": {"a": 5.407, "c": 4.095}, "sites": [["La", "1a", 0, 0, 0], ["Cu", "2c", "1/3", "2/3", 0], ["Ga", "3g", 0.5, 0, 0.5]], "relaxed_in": "r²SCAN", "starting_structure": "a calculated one from the Open Quantum Materials Database"}, "ground_state": {"method": "r²SCAN", "program": "our DFT code", "energy_above_hull_meV_per_atom": 46, "magnetic_order": "none"}, "run_times": {"this_property": ["Our DFT code, r²SCAN single point with Bader charges (6 atoms, 972 k-points): 15 s on 4 vCPUs (AMD EPYC)."]}}